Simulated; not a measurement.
{"formula": "Mg3HgS4", "space_group": "P-43m", "property": "point defect", "of": {"defect": "N on S's site"}, "method": {"name": "r²SCAN supercell at one k-point, searched from several starting structures in PBEsol, corrected for its size, and set against HSE06's band edges", "program": "VASP 6.6.1, with our DFT code for the band edges and the permittivity, and pydefect 0.10.1 for the correction", "known_error": "Twenty-four acceptors' levels were 0.26 eV from measured ones on average, and mostly too deep; formation energies were 0.5 eV off for Schottky and Frenkel pairs, nearly all in halides, and a like calculation of neutral oxygen vacancies was 0.8 eV off."}, "notes": ["N₂ is taken as no richer than at 1000 K and 1 bar, and all else is at 0 K.", "The remaining notes are on the crystal's structure and ground state.", "The gap in r²SCAN is typically 20 to 30% too narrow, by our tests."], "caution": "Some of these results are doubtful; see the notes after them.", "structure": {"cell": {"a": 5.724}, "sites": [["Mg", "3c", 0, 0.5, 0.5], ["Hg", "1a", 0, 0, 0], ["S", "4e", 0.2587, 0.2587, 0.2587]], "relaxed_in": "r²SCAN", "starting_structure": "a calculated one, made by putting other elements into a structure from the Materials Project or the Crystallography Open Database and relaxing it with the learned potential PET-OMat"}, "values": {"host_band_gap_eV": 2.98, "stable_charges": [3, 1, -1], "transition_levels": [{"charges": "+3/+1", "above_valence_band_eV": 0.6, "below_conduction_band_eV": 2.38}, {"charges": "+1/-1", "above_valence_band_eV": 0.96, "below_conduction_band_eV": 2.02}], "formation_energy_with_fermi_level_at_valence_band_top_eV": {"+3": 2.13, "+2": 2.84, "+1": 3.33, "0": 4.39, "-1": 5.24}, "formation_energy_with_fermi_level_in_mid_gap_eV": 3.75, "growth_for_these_energies": {"favours_the_defect": "most", "chemical_potentials_from_elements_at_0_K_eV": {"N": -1.03, "S": -0.48}, "in_equilibrium_with": ["the phases into which the crystal would decompose, in its place", "elemental Hg", "N₂ gas at 1000 K and 1 bar", "solid HgS from the Materials Project"]}, "capture_of_a_carrier": {"charge_before": 0, "captures": "electron", "zero_phonon_line_eV": 2.13, "relaxation_energy_eV": 0.62, "mean_phonon_energy_meV": 37, "huang_rhys_factor": 16.7, "classical_barrier_to_nonradiative_capture_eV": 0.91, "emission_peak_if_radiative_eV": 1.51, "emission_width_at_300_K_eV": 0.46}}, "ground_state": {"method": "r²SCAN", "program": "our DFT code", "energy_above_hull_meV_per_atom": 34, "magnetic_order": "none"}, "notes_on_the_results": {"notes": ["Charges from +3 to −1 were calculated, in a supercell of 48 atoms whose images lie 9.9 Å apart. There, at one mean-value k-point, away from Γ, VASP relaxed 19 defect structures with PBEsol, and then, with r²SCAN, the best at each charge that the defect held. A relaxation stops, often at its first step in the second functional, once it is predicted to gain under 4 meV more in the first or 8 meV in the second, and that gain is counted. One that runs out of steps may have up to 50 meV left. The size correction (after Kumagai and Oba) uses a static permittivity of 8.5.", "Aligned by the mean electrostatic potential, HSE06's valence-band top lies 0.41 eV below r²SCAN's, and its conduction-band bottom 0.17 eV above r²SCAN's, whose gap is 2.40 eV with the supercell's settings. These values leave out spin–orbit coupling, which narrows the ground state's gap by 0.02 eV. Unless it is said below, a deep level stays put while those edges move, so its depth changes by that edge's shift.", "The level (+3/+1) takes more than one electron at once (negative U), and there the charge +2 lies 0.11 eV higher. The level (+1/−1) takes more than one electron at once (negative U), and there the charge 0 lies 0.11 eV higher.", "At a charge of −1, it has 3 Mg at 2.03 Å and 1 Hg at 2.19 Å, where S had 3 Mg at 2.45 Å and 1 Hg at 2.57 Å. At a charge of +1, it has 1 S at 1.82 Å and 3 Mg at 2.09 Å, where S had 3 Mg at 2.45 Å and 1 Hg at 2.57 Å (of which 1 Hg is now 4.23 Å away), and lies 1.1 Å off the site, and one S atom has moved 1.1 Å towards the defect's site. At a charge of +3, it has 1 S at 1.68 Å and 3 Mg at 2.08 to 2.18 Å, where S had 3 Mg at 2.45 Å and 1 Hg at 2.57 Å (of which 1 Hg is now 4.09 Å away), and lies 0.9 Å off the site, and one S atom has moved 1.8 Å towards the defect's site, and two S have formed a bond of 2.12 Å.", "These energies put the crystal 34 meV per atom above its competing phases of other formulas, so it is taken as level with them, which narrows the chemical potentials' range or fixes them.", "At a charge of 0 the defect can capture an electron from the conduction-band bottom, which frees 2.13 eV. The atoms then move, by 5.1 amu^½ Å in mass-weighted distance, and give 0.62 eV to phonons, so the emission peaks at 1.51 eV. Of that relaxation, 0.19 eV is the correction for the cell's size, mostly for the ions' polarisation beyond it. The motion and its forces are only those within the cell. By the forces that set off that motion, the phonons' mean energy is 37 meV, and so the Huang–Rhys factor is 17. That makes the band 0.36 eV wide at half its height in the cold, and 0.46 eV at 300 K. The two states' parabolas cross 0.91 eV up, which is the classical barrier to capture without light. Any error in HSE06's gap passes into these energies. This capture is at the level (0/−1), 0.85 eV above the valence-band top and 2.13 eV below the conduction-band bottom. That isn't among the levels above, since the state at a charge of 0 misses being stable by 0.11 eV where it comes nearest. In that state, with one unpaired electron and 67% of the atoms' spin on one N, it has 3 Mg at 2.13 to 2.16 Å and 1 Hg at 2.21 Å, where S had 3 Mg at 2.45 Å and 1 Hg at 2.57 Å. Stiff modes rule the phonons' mean energy, so the Huang–Rhys factor is a lower bound. In our tests in GaN, this method's emission peaks were 0.15 to 0.9 eV too low.", "Only the nearest neighbours are listed, so longer bonds may be left out. HSE06 often makes so wide a gap too narrow, by a few tenths of an eV or, in the widest, by over 2 eV, so levels may lie further from one edge or both than is given, and one just inside the true gap may be missed. The edges' error also passes into the formation energies of charged states, and of those with a shallow or localised carrier.", "Another form of this crystal is 4 meV per atom lower, so this one may be unstable to a distortion that this supercell can't hold."]}, "run_times": {"this_property": ["Our DFT code, r²SCAN single point (8 atoms, 54 k-points): 3 s on 4 vCPUs (AMD EPYC 9R45).", "Our DFT code, HSE06 single point with band energies (8 atoms, 54 k-points, bands at 2 k-points): 20 s on 16 vCPUs (AMD EPYC).", "Our DFT code, r²SCAN single point with band energies (8 atoms, 5×5×5 k-mesh, bands at 4 k-points): 5 s on 4 vCPUs (Intel Xeon 6975P-C).", "Our DFT code, r²SCAN DFPT Γ-point phonons, permittivity and Born charges with their ground state (8 atoms, 5×5×5 k-mesh, further k-points of its own for the field's response): 23 s on 16 vCPUs (AMD EPYC).", "pydefect, finite-size charge corrections, 22 runs: 2 to 3 s each on 4 vCPUs (Intel Xeon), summing to 45 s.", "Its runs, timed or not, include those on the perfect crystal, and any on an element, but not those behind its hull of competing phases."]}}